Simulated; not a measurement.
{"formula": "Cu2ZnSiTe2Se2", "space_group": "C2", "property": "Seebeck coefficient against doping and temperature", "of": {"carriers": "electrons"}, "method": {"name": "Boltzmann equation at a constant relaxation time, on r²SCAN's bands with spin–orbit coupling", "program": "The DFT code and BoltzTraP2 26.3.1", "known_error": "In our tests on 18 doped crystals with gaps under 1 eV in r²SCAN, it missed 76 measured coefficients by 24 μV/K in the median, and nine in ten by under 100."}, "notes": ["BoltzTraP2 interpolated the bands from 387 k-points that symmetry leaves distinct, and misses further points near the edges by about 1 meV.", "Each mass is that of one parabolic band with as many electrons and the same conductivity or Seebeck coefficient. Those are of the electrons alone, and count the undoped crystal's own among them.", "The values without an axis are for grains of all orientations side by side. In so low a symmetry the axes are the conductivity's principal ones, which are found anew at each doping and temperature.", "While one sign of carrier conducts, the coefficient depends on how the relaxation time changes with energy, and not on its length. The second set of values has scattering in proportion to the density of states, which in doped crystals missed measurements by more, nearly always falling short, and sometimes had the wrong sign.", "Doping only moves the Fermi level in the static crystal's bands, which is crude at 10²¹ per cm³. Phonon drag and polarons are left out, and whether the crystal can be so doped or so heated isn't calculated.", "The remaining notes are on the crystal's structure and ground state.", "r²SCAN puts Cu's and Ag's filled d levels too high, so such a compound's gap is typically 0.6 to 1.1 eV too narrow, and can close."], "caution": "Some of these results are doubtful; see the notes after them.", "values": {"net_doping_per_cm3": [1e+18, 1e+19, 1e+20, 1e+21], "seebeck_coefficient_microvolt_per_K": {"300 K": [-264, -148, -67, null], "600 K": [-435, -260, -124, null], "900 K": [-364, -333, -173, null]}, "seebeck_coefficient_with_scattering_by_density_of_states_microvolt_per_K": {"300 K": [-165, -15, -25, null], "600 K": [-286, -111, -39, null], "900 K": [-325, -187, -62, null]}, "seebeck_coefficient_by_axis_microvolt_per_K": {"best conducting": {"300 K": [-265, -150, -68, null], "600 K": [-438, -263, -127, null], "900 K": [-370, -338, -179, null]}, "second": {"300 K": [-268, -152, -68, null], "600 K": [-440, -264, -127, null], "900 K": [-379, -339, -179, null]}, "third": {"300 K": [-260, -142, -63, null], "600 K": [-426, -252, -117, null], "900 K": [-338, -320, -159, null]}}, "conductivity_over_relaxation_time_1e18_per_ohm_m_s": {"300 K": [0.19, 1.5, 10, null], "600 K": [0.14, 1.3, 9.8, null], "900 K": [0.19, 1.0, 8.8, null]}, "conductivity_over_relaxation_time_by_axis_1e18_per_ohm_m_s": {"best conducting": {"300 K": [0.2, 1.6, 11, null], "600 K": [0.14, 1.3, 11, null], "900 K": [0.2, 1.1, 9.7, null]}, "second": {"300 K": [0.2, 1.6, 11, null], "600 K": [0.14, 1.3, 11, null], "900 K": [0.2, 1.1, 9.6, null]}, "third": {"300 K": [0.18, 1.4, 8.9, null], "600 K": [0.12, 1.1, 8.2, null], "900 K": [0.16, 0.89, 7.2, null]}}, "undoped_seebeck_coefficient_microvolt_per_K": {"600 K": -354, "900 K": -237}, "undoped_seebeck_coefficient_with_scattering_by_density_of_states_microvolt_per_K": {"600 K": -513, "900 K": -345}, "undoped_seebeck_coefficient_by_axis_microvolt_per_K": {"best conducting": {"600 K": -359, "900 K": -243}, "second": {"600 K": -357, "900 K": -254}, "third": {"600 K": -344, "900 K": -208}}, "undoped_conductivity_over_relaxation_time_1e18_per_ohm_m_s": {"600 K": 0.0079, "900 K": 0.13}, "undoped_conductivity_over_relaxation_time_by_axis_1e18_per_ohm_m_s": {"best conducting": {"600 K": 0.0083, "900 K": 0.14}, "second": {"600 K": 0.008, "900 K": 0.14}, "third": {"600 K": 0.0073, "900 K": 0.12}}, "undoped_carriers_of_each_sign_per_cm3": {"600 K": 4.5e+16, "900 K": 9.3e+17}, "fermi_level_above_the_conduction_band_bottom_eV": {"300 K": [0.0, 0.09, 0.22, null], "600 K": [-0.1, 0.03, 0.2, null], "900 K": [-0.2, -0.05, 0.17, null]}, "conductivity_mass_in_electron_masses": {"300 K": [0.15, 0.18, 0.27, null], "600 K": [0.21, 0.23, 0.29, null], "900 K": [0.26, 0.27, 0.32, null]}, "seebeck_mass_in_electron_masses": {"300 K": [0.16, 0.28, 0.49, null], "600 K": [0.32, 0.37, 0.51, null], "900 K": [0.44, 0.46, 0.55, null]}, "highest_power_factor_over_relaxation_time_1e10_W_per_m_K2_s": {"300 K": 4.9, "600 K": 15, "900 K": 29}, "doping_at_that_power_factor_per_cm3": {"300 K": 5e+19, "600 K": 1e+20, "900 K": 3e+20}, "seebeck_coefficient_at_that_power_factor_microvolt_per_K": {"300 K": -91, "600 K": -115, "900 K": -119}, "with_a_coefficient_of_at_least_100_microvolt_per_K": {"highest_power_factor_over_relaxation_time_1e10_W_per_m_K2_s": {"300 K": 4.9}, "doping_at_that_power_factor_per_cm3": {"300 K": 4e+19}, "seebeck_coefficient_at_that_power_factor_microvolt_per_K": {"300 K": -100}}, "gap_of_these_bands_eV": 0.62}, "structure": {"cell": {"a": 12.779, "b": 5.76, "c": 5.737, "beta": 115.88}, "sites": [["Cu", "4c", 0.2498, 0, 0.2779], ["Zn", "2a", 0, 0.4869, 0], ["Si", "2b", 0, 0.0264, 0.5], ["Te", "4c", 0.1314, 0.7658, 0.8697], ["Se", "4c", 0.1234, 0.2446, 0.3836]], "relaxed_in": "r²SCAN", "starting_structure": "a calculated one from the Open Quantum Materials Database"}, "ground_state": {"method": "r²SCAN", "program": "dft", "energy_above_hull_meV_per_atom": 37, "magnetic_order": "none"}, "notes_on_the_results": {"notes": ["The undoped crystal's own electrons and holes change the coefficient by 10 μV/K or more up to 10¹⁸ per cm³ at 900 K, and the second set's often at heavier doping and lower temperature too. Those values hang on the gap, and on giving electrons and holes the same relaxation time. r²SCAN usually makes a gap too narrow. HSE06 gives these bands a gap of 1.24 eV.", "The bands have a gap of 0.62 eV, against a gap of 0.72 eV without spin–orbit coupling.", "Within 0.3 eV of their bottom, the conduction bands have minima at Γ (one valley) and at the zone-boundary point k = (0.5, 0.5, −0.5) (2 valleys, 0.10 eV higher). Here k is in the reciprocal axes of the conventional cell. Valleys with a barrier of under 15 meV between them count as one.", "The undoped values hang on the gap, and the coefficient above all on the assumption that electrons and holes have the same relaxation time. At 600 K they hold only for a perfect crystal, since a real one's defects can outnumber so few carriers. At 300 K the gap is too wide for the sums to give them.", "A null Seebeck coefficient at one doping is where the Fermi level would lie over 0.5 eV beyond the gap, which wasn't calculated.", "The highest power factor is sought among the dopings of 10¹⁷ to 10²¹ per cm³ that give the coefficient the carriers' own sign, and leave the Fermi level within 0.5 eV of the gap. At 300 K its coefficient is under 100 μV/K in size, so the carriers' own conduction of heat would leave a poor thermoelectric."]}, "run_times": {"this_property": ["r²SCAN+SOC single point with band energies, 4 runs (8 atoms, 96 k-points): from 19 s (bands at 35 k-points) to 49 s (bands at 163 k-points) on 16 vCPUs (AMD EPYC), summing to 2.3 min.", "BoltzTraP2, band interpolation and Boltzmann transport (8 atoms, 12 bands, 387 irreducible k-points): 26 s on 4 vCPUs (AMD EPYC).", "BoltzTraP2, band interpolation and search for valleys (8 atoms, 12 bands, 387 irreducible k-points): 20 s on 4 vCPUs (AMD EPYC).", "Together these used 40 vCPU-minutes."]}}